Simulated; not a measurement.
{"formula": "CuBeGaSe3", "space_group": "Cm", "property": "orbital make-up of the electronic states", "method": {"name": "r²SCAN, with Löwdin's projections of the states", "program": "our DFT code", "known_error": "In our tests on 61 crystals, our DFT code and VASP agreed within 0.05 eV on a centre and 1 point on a share nine times in ten, but another choice of orbitals often changes a share by 10 to 60% of itself, and typically moves a centre by 0.1 eV, or by 0.3 for an early metal's d and 0.7 for a metal's p."}, "notes": ["Our DFT code projects the states on free atoms' orbitals, made orthogonal by Löwdin's method, and our own script averages over energy, so counts and shares are approximate.", "A shell's centre is the mean energy of the middle 80% of its filled states, over all its element's atoms, and its marks are the means around their 10% and 90% points. Its count includes its share of the bonds, so a formally empty shell has one too.", "Energies are from the valence-band top, and states are counted down to −12 eV, or −17 for Ga 4s, Ga 4p and Se 4p. A shell may have gaps between its marks, so its centre is a mean and needn't be a level. Weight in a distant band can pull a mark far out, and the centre too.", "The shares of the highest filled and the lowest empty state are means over any states that are degenerate with them. Those within 0.3 eV can differ, since a flatter band nearby can outweigh that state.", "The rest of the states lies in shells that aren't named, such as most elements' outer s, or in no orbital, as between the atoms. At the lowest empty state it is so large that the named shells are a poor description. Most metals' empty p shells aren't projected on, so their neighbours' counts and shares take in part of that weight.", "These states are calculated without spin–orbit coupling, which would split Se 4p.", "The remaining notes are on the crystal's structure and ground state.", "r²SCAN puts Cu's and Ag's filled d levels too high, so such a compound's gap is typically 0.6 to 1.1 eV too narrow, and can close."], "values": {"filled_shells": {"Cu 3d": {"electrons_per_atom": 9.8, "centre_eV": -1.92, "lower_mark_eV": -3.6, "upper_mark_eV": -1.0}, "Ga 4s": {"electrons_per_atom": 1.1, "centre_eV": -8.07, "lower_mark_eV": -14.6, "upper_mark_eV": -4.4}, "Ga 4p": {"electrons_per_atom": 1.7, "centre_eV": null, "lower_mark_eV": null, "upper_mark_eV": -2.5}, "Se 4p": {"electrons_per_atom": 4.5, "centre_eV": -4.09, "lower_mark_eV": -6.5, "upper_mark_eV": -1.6}}, "shares_within_0.3_eV_of_the_valence_band_top_percent": {"Se 4p": 52, "Cu 3d": 44, "Ga 4p": 1, "the rest": 3}, "shares_within_0.3_eV_of_the_conduction_band_bottom_percent": {"Ga 4s": 34, "Se 4p": 25, "Ga 4p": 7, "Cu 3d": 2, "the rest": 31}, "shares_of_the_highest_filled_state_percent": {"Se 4p": 57, "Cu 3d": 41, "the rest": 2}, "shares_of_the_lowest_empty_state_percent": {"Ga 4s": 30, "Se 4p": 16, "Ga 4p": 4, "Cu 3d": 1, "the rest": 49}}, "structure": {"cell": {"a": 12.736, "b": 3.841, "c": 5.482, "beta": 115.42}, "sites": [["Cu", "2a", 0, 0, 0], ["Be", "2a", 0.3395, 0, 0.3417], ["Ga", "2a", 0.6694, 0, 0.6829], ["Se", "2a", 0.1771, 0, 0.4139], ["Se", "2a", 0.4933, 0, 0.7338], ["Se", "2a", 0.8373, 0, 0.1153]], "relaxed_in": "r²SCAN", "starting_structure": "a calculated one, made by putting other elements into a structure from the Materials Project or the Crystallography Open Database and relaxing it with the learned potential PET-OMat"}, "ground_state": {"method": "r²SCAN", "program": "our DFT code", "energy_above_hull_meV_per_atom": 27, "magnetic_order": "none"}, "notes_on_the_results": {"notes": ["Part of Ga 4p lies far down, among the s bands, which pull its lower mark down to −14.3 eV, and can pull its centre too, which comes out at −6.54 eV, so neither is given as a value."]}, "run_times": {"this_property": ["Our DFT code, r²SCAN single point with density of states (6 atoms, 245 k-points, 2,475-point k-mesh for the density of states): 28 s on 16 vCPUs (AMD EPYC)."]}}